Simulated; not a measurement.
{"formula": "Ga2O3", "space_group": "C2/m", "property": "point defect", "of": {"defect": "interstitial Pd"}, "method": {"name": "r²SCAN supercell at one k-point, searched from several starting structures in PBEsol, relaxed in VASP, given its energies by single points in our DFT code, corrected for its size, and set against HSE06's band edges, with VASP's changes of energy in a larger supercell of 160 atoms", "program": "VASP 6.6.1 for the supercells' structures, with our DFT code for their energies, our DFT code for the band edges and the permittivity, and pydefect 0.10.1 for the correction", "known_error": "Twenty-nine levels of Ti to Cu, nearly all in tetrahedral semiconductors, were 0.2 eV from measured ones on average, but both in gaps of over 3.5 eV were 0.8 too high; formation energies were 0.5 eV off for Schottky and Frenkel pairs, nearly all in halides, and a like calculation of neutral oxygen vacancies was 0.8 eV off; those tests had no larger supercell and no 4d or 5d guest. All those tests but the oxygen vacancies' had VASP's energies for the supercells, and not our DFT code's. The cells weren't relaxed again in our DFT code, which would usually change the energies only slightly. A capture's relaxation and emission peak are more sensitive to that."}, "notes": ["Charges from +4 to 0 were calculated, in a supercell of 80 atoms whose images lie 9.5 Å apart. There, at one mean-value k-point, away from Γ, VASP relaxed 36 defect structures with PBEsol, and then, with r²SCAN, the best at each charge that the defect held. A relaxation stops, often at its first step in the second functional, once it is predicted to gain under 4 meV more in the first or 8 meV in the second, and that gain is counted. One that runs out of steps may have up to 50 meV left. The size correction (after Kumagai and Oba) uses a static permittivity of 10.0 to 12.4 by axis.", "The remaining notes are on the crystal's structure and ground state.", "The gap in r²SCAN is typically 20 to 30% too narrow, by our tests."], "caution": "Some of these results are doubtful; see the notes after them.", "values": {"host_band_gap_eV": 4.18, "stable_charges": [4, 2, 1, 0], "further_charges_may_be_stable": true, "transition_levels": [{"charges": "+4/+2", "above_valence_band_eV": 1.25, "below_conduction_band_eV": 2.93}, {"charges": "+2/+1", "above_valence_band_eV": 2.09, "below_conduction_band_eV": 2.09}, {"charges": "+1/0", "above_valence_band_eV": 2.7, "below_conduction_band_eV": 1.48}], "formation_energy_with_fermi_level_at_valence_band_top_eV": {"+4": -2.95, "+3": -1.32, "+2": -0.45, "+1": 1.65, "0": 4.35}, "formation_energy_with_fermi_level_in_mid_gap_eV": 3.73, "growth_for_these_energies": {"favours_the_defect": "most", "chemical_potentials_from_elements_at_0_K_eV": {"Pd": 0.0}, "in_equilibrium_with": ["elemental Pd"]}, "unpaired_electrons": {"+4": 0, "+2": 0, "+1": 1, "0": 0}, "capture_of_a_carrier": {"charge_before": 1, "captures": "hole", "zero_phonon_line_eV": 2.09, "relaxation_energy_eV": 1.1, "mean_phonon_energy_meV": 48, "huang_rhys_factor": 22.8, "classical_barrier_to_nonradiative_capture_eV": 0.23, "emission_peak_if_radiative_eV": 1.0, "emission_width_at_300_K_eV": 0.63}}, "structure": {"cell": {"a": 12.255, "b": 3.039, "c": 5.808, "beta": 103.81}, "sites": [["Ga", "4i", 0.0905, 0, 0.2948], ["Ga", "4i", 0.3413, 0, 0.1855], ["O", "4i", 0.1642, 0, 0.6092], ["O", "4i", 0.1733, 0, 0.0635], ["O", "4i", 0.4963, 0, 0.7562]], "relaxed_in": "r²SCAN", "starting_structure": "a measured one from the Crystallography Open Database"}, "ground_state": {"method": "r²SCAN", "program": "our DFT code", "energy_above_hull_meV_per_atom": 0, "magnetic_order": "none"}, "notes_on_the_results": {"notes": ["Aligned by the mean electrostatic potential, HSE06's valence-band top lies 0.85 eV below r²SCAN's, and its conduction-band bottom 0.33 eV above r²SCAN's, whose gap is 3.00 eV with the supercell's settings. Unless it is said below, a deep level stays put while those edges move, so its depth changes by that edge's shift.", "The formation energies and levels are from single points in our DFT code with r²SCAN, at the same k-point, on the structures that VASP relaxed: the perfect cell's and the defect's at charges of +4, +3, +2, +1 and 0. The elements' energies are our DFT code's too, as the chemical potentials are. The structures, the spins, the orbitals that decide which states count, the changes in the larger supercell and the relaxation that follows a capture are VASP's. So are r²SCAN's own gap and band edges above, and the energy by which the perfect crystal traps a carrier, which therefore compares only roughly with the energies here.", "With r²SCAN, VASP also relaxed the states that are stable or nearly so in a larger supercell, of 160 atoms whose images lie 12.2 Å apart, and corrected them likewise. That changed their energies by +0.23 eV at +4, +0.24 eV at +3, +0.06 eV at +2, +0.04 eV at +1 and −0.04 eV at 0. The results include those changes, while the structures, the relaxation that follows a capture and any other state's energy are the first cell's. Counting from the valence-band top, the first cell alone gave (+4/+2) at 1.34 eV; (+2/+1) at 2.11 eV; (+1/0) at 2.78 eV.", "The level (+4/+2) takes more than one electron at once (negative U), and there the charge +3 lies 0.38 eV higher.", "At a charge of +2, it has 4 O at 1.95 to 2.15 Å. At a charge of +1, with one unpaired electron and 67% of the atoms' spin on one Pd, it has 2 O at 1.99 Å. At a charge of +4, it has 6 O at 1.96 to 2.00 Å, and 2 Ga atoms have moved 1.4 Å away from it. At a charge of 0, it has 2 O at 2.00 Å and 2 Ga at 2.39 Å.", "At a charge of +1 the defect can capture a hole from the valence-band top, which frees 2.09 eV. The atoms then move, by 3.5 amu^½ Å in mass-weighted distance, and give 1.10 eV to phonons, so the emission peaks at 1.00 eV. Of that relaxation, 0.39 eV is the correction for the cell's size, mostly for the ions' polarisation beyond it. The motion and its forces are only those within the cell. By the forces that set off that motion, the phonons' mean energy is 48 meV, and so the Huang–Rhys factor is 23. That makes the band 0.54 eV wide at half its height in the cold, and 0.63 eV at 300 K. The two states' parabolas cross 0.23 eV up, which is the classical barrier to capture without light. Any error in HSE06's gap passes into these energies. Stiff modes rule the phonons' mean energy, so the Huang–Rhys factor is a lower bound. This isn't the light of a transition within Pd's own d or f shells, which wasn't calculated. The hole is taken from its band's edge, though by this method it first traps itself in this crystal, by 0.67 eV, which would lower the zero-phonon line by as much. In our tests in GaN, this method's emission peaks were 0.15 to 0.9 eV too low.", "Where Pd has a partly filled d or f shell, its levels are less sure, since r²SCAN misplaces such a shell. No run was made at a negative charge, since the search stops where PBEsol shows no level of the defect's own for more electrons, so such a state isn't ruled out.", "With the Fermi level less than 0.74 eV above the valence-band top its energy is below zero, so it would form until it had pushed the Fermi level back.", "The size correction reaches 3.4 eV in the first supercell, so the energy at a charge of +4 and +3 is less sure. No charge more positive than +4 was calculated, though it may reach one, so a level may be missing, and the formation energy too high. Each charge's spin was chosen at a k-point that splits degenerate levels, and in PBEsol unless another came close there, so a higher one may be the true one. Only its likeliest places were calculated, so a lower one may have been missed. Only the nearest neighbours are listed, so longer bonds may be left out. HSE06 often makes so wide a gap too narrow, by a few tenths of an eV or, in the widest, by over 2 eV, so levels may lie further from one edge or both than is given, and one just inside the true gap may be missed. The edges' error also passes into the formation energies of charged states, and of those with a shallow or localised carrier.", "The functionals r²SCAN, HSE06 and DD-RSH-CAM agree that this defect can turn positive (a donor level), and that it is stable at a charge of +4, +2, +1 and 0. A level counts here however deep it is, and needn't dope the crystal. Further charges may be stable in each. Of the levels that can be compared, (+4/+2) differs most: r²SCAN, HSE06 and DD-RSH-CAM put it 30%, 28% and 35% of the way up their gaps, and differ by 7% of the gap. These results aren't independent: each hybrid starts from r²SCAN's structures and spins and tries no other charge, and r²SCAN takes HSE06's band edges. The programs differ too, since r²SCAN's energies are our DFT code's and a hybrid's are VASP's, which can account for part of any disagreement. In r²SCAN, the two programs put this defect's levels up to 0.02 eV apart, or 0.5% of the gap."]}, "run_times": {"this_property": ["Our DFT code, r²SCAN single point, 7 runs: from 14 s (10 atoms, 96 k-points) to 87 s (81 atoms, 1 k-point, spin-polarised, charged cell) on 4 vCPUs (Intel Xeon), summing to 6.5 min.", "Our DFT code, HSE06 single point with band energies (10 atoms, 72 k-points, bands at 5 k-points): 32 s on 16 vCPUs (Intel Xeon).", "Our DFT code, r²SCAN single point with band energies (10 atoms, 200 k-points, bands at 4 k-points): 5 s on 4 vCPUs (Intel Xeon).", "Our DFT code, r²SCAN DFPT Γ-point phonons, permittivity and Born charges with their ground state (10 atoms, 96 k-points, further k-points of its own for the field's response): 20 s on 16 vCPUs (Intel Xeon).", "pydefect, finite-size charge corrections, 39 runs: 2 to 4 s each on 4 vCPUs, summing to 86 s.", "Its runs, timed or not, include those on the perfect crystal, and any on an element, but not those behind its hull of competing phases."]}}